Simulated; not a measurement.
{"molecule": "TaCl4(OCH2CF3)", "what": "The cross section and rate for the ionisation of tetrachloro(2,2,2-trifluoroethoxo)tantalum by electrons, with its polarisability, in the gas", "formula": "C2H2Cl4F3OTa", "ligands": {"OCH2CF3": "2,2,2-trifluoroethoxo"}, "about": "Each species is calculated as one molecule in vacuum, in its lowest form found. Molecules are chosen to fill series, and some have never been made.", "series": ["The ions of TaCl4X, in the gas"], "method": {"structure": "The lowest form found of the neutral, a singlet, from starts that the learned potential OrbMol-v2 proposed. It was relaxed in ωB97X-D3(BJ), in PySCF.", "cross_section": "The binary-encounter-Bethe (BEB) model of Kim and Rudd (Phys. Rev. A 50, 3954), a formula with no fitted constant, on the binding and kinetic energies of Hartree–Fock orbitals from PySCF 2.15.1. Those are in def2-TZVP. The level with the largest share (94%) of the orbital that ωB97X-D3(BJ)'s ion lacks is moved to ωB97M-V's vertical ionisation energy, as is any that lies above that, and the others keep Hartree–Fock's energies, which are often too deep. The rates depend strongly on those levels, so they're rougher than the peak. It's the total over all the ions that a collision gives, but leaves out excitation followed by autoionisation. Orbitals of like energies are listed together. Atoms beyond Ne have that basis uncontracted, and SBKJC core potentials, after Huo and Kim (Chem. Phys. Lett. 319, 576). Ionisation from those cores is left out.", "on_G₀W₀'s_levels": "The same sum, on ωB97X-D3(BJ)'s orbitals in that basis, with their binding energies from PySCF's G₀W₀ (density-fitted, by analytic continuation), and with no level moved. Each estimates a band of the photoelectron spectrum, without spin–orbit coupling, though beyond about 20 eV a real band often breaks up into satellites. Levels that DFT puts deeper than 40 eV only keep DFT's energies, and are marked so. A level's make-up is Löwdin's, in the free atoms' orbitals.", "dipole_and_polarisability": "ωB97M-V without its VV10 term, in PySCF, with all electrons in x2c-TZVPPall and diffuse functions. The polarisability is the electronic part alone, from the dipole in small static fields."}, "checks_against_measurements": ["On 1 measured peak cross section of a transition metal's compound, BEB on Hartree–Fock's levels is off by 0.30 Å² (2.0%), but that is too few to judge. BEB on G₀W₀'s levels is off by 9.7%.", "The rates, and the cross sections away from the peak, aren't checked.", "On 23 measured first photoelectron bands of transition metals' compounds (mostly closed shells), G₀W₀ is off by a mean of 0.25 eV (2.6%) and at most 0.7 eV, which passes the limit of 5% that was set beforehand. Their deeper levels aren't checked.", "On 16 measured polarisabilities (of hydrides, halides, three metallocenes and OsO4), ωB97M-V is off by a mean of 0.31 Å³ (3.6%), which passes the limit of 6% that was set beforehand, as do its trends. It had no case like this one, so this counts as unchecked."], "vertical_ionisation_energy_eV": {"ωB97M-V": 11.07, "PBE0-D3(BJ)": 10.73, "r²SCAN-D4": 10.42, "B2GP-PLYP-D3(BJ)": 10.98}, "Hartree–Fock_orbitals_[binding_eV,kinetic_eV,electrons]": [[12.2, 25.5, 2, "moved to the ionisation energy"], [12.4, 25.0, 2], [13.2, 31.1, 6], [13.4, 32.8, 2], [14.2, 27.1, 4], [14.7, 26.2, 2], [15.2, 34.8, 4], [15.4, 28.2, 4], [16.1, 24.3, 2], [17.6, 65.6, 2], [18.2, 79.4, 2], [18.2, 91.0, 4], [19.1, 65.5, 4], [19.9, 71.2, 4], [22.1, 60.6, 2], [22.8, 73.5, 4], [25.4, 69.4, 2], [28.8, 54.7, 2], [29.5, 20.0, 2], [30.0, 16.2, 4], [30.6, 15.0, 2], [38.1, 71.5, 2], [44.8, 105.1, 4], [47.4, 91.2, 2], [53.8, 46.6, 6], [92.9, 36.2, 2], [311.2, 436.2, 4], [561.1, 794.3, 2], [717.0, 1013.4, 6]], "BEB_cross_section_Å²": {"12 eV": 0.108, "15 eV": 1.3, "20 eV": 5.57, "30 eV": 12.7, "50 eV": 19.5, "70 eV": 21.6, "100 eV": 21.8, "200 eV": 18.2, "500 eV": 11.1, "1000 eV": 6.87}, "its_peak": {"eV": 86, "Å²": 21.9}, "BEB_rate_coefficient_for_Maxwellian_electrons_m³_per_s": {"kT = 2 eV": {"value": 2e-16, "with_the_methods'_highest_and_lowest_ionisation_energies": [2e-16, 2.3e-16]}, "kT = 3 eV": {"value": 2.3e-15, "with_the_methods'_highest_and_lowest_ionisation_energies": [2.3e-15, 2.5e-15]}, "kT = 5 eV": {"value": 1.9e-14, "with_the_methods'_highest_and_lowest_ionisation_energies": [1.9e-14, 2e-14]}, "kT = 10 eV": {"value": 1.2e-13, "with_the_methods'_highest_and_lowest_ionisation_energies": [1.2e-13, 1.3e-13]}}, "on_G₀W₀'s_levels": {"G₀W₀_levels_[binding_eV,kinetic_eV,electrons,make-up]": [[11.3, 25.7, 4, "99% Cl 3p"], [11.8, 39.4, 2, "63% Cl 3p, 27% O 2p"], [11.9, 44.5, 2, "53% Cl 3p, 33% O 2p"], [12.2, 24.8, 2, "97% Cl 3p"], [12.2, 31.7, 2, "80% Cl 3p"], [13.0, 28.2, 4, "81% Cl 3p"], [13.3, 26.9, 2, "84% Cl 3p"], [13.8, 39.5, 2, "46% Cl 3p"], [13.9, 31.9, 2, "45% Cl 3p"], [14.0, 27.1, 4, "72% Cl 3p, 22% Ta 5d"], [14.8, 30.6, 2, "72% Cl 3p"], [15.5, 90.4, 2, "92% F 2p"], [15.7, 77.5, 4, "67% F 2p"], [15.9, 88.6, 2, "90% F 2p"], [17.1, 83.6, 4, "94% F 2p"], [17.4, 45.9, 2, "34% C 2p, 25% O 2p"], [17.7, 50.9, 2, "33% O 2p, 27% C 2p"], [19.6, 56.4, 2, "34% F 2p, 32% C 2p"], [20.7, 73.7, 4, "68% F 2p"], [22.8, 73.5, 2, "46% F 2p"], [24.8, 19.6, 2, "79% Cl 3s"], [25.0, 16.2, 4, "92% Cl 3s"], [25.2, 56.4, 2, "29% C 2s"], [25.5, 15.1, 2, "83% Cl 3s"], [32.2, 71.7, 2, "62% O 2s"], [38.5, 105.4, 4, "82% F 2s"], [41.3, 89.4, 2, "68% F 2s, 21% C 2s"], [48.4, 46.4, 6, "97% Ta 5p", "DFT's"], [82.9, 36.6, 2, "98% Ta 5s", "DFT's"], [284.8, 435.7, 4, "100% C 1s", "DFT's"], [524.8, 793.8, 2, "100% O 1s", "DFT's"], [675.2, 1012.8, 6, "100% F 1s", "DFT's"]], "BEB_cross_section_Å²": {"12 eV": 0.167, "15 eV": 2.47, "20 eV": 7.93, "30 eV": 16.3, "50 eV": 23.7, "70 eV": 25.7, "100 eV": 25.6, "200 eV": 21.0, "500 eV": 12.7, "1000 eV": 7.8}, "its_peak": {"eV": 82, "Å²": 25.9}, "BEB_rate_coefficient_for_Maxwellian_electrons_m³_per_s": {"kT = 2 eV": 3.3e-16, "kT = 3 eV": 3.5e-15, "kT = 5 eV": 2.7e-14, "kT = 10 eV": 1.6e-13}, "agreement": "Its first level, at 11.24 eV, is 1% above ωB97M-V's vertical ionisation energy without its spin–orbit shift. Its peak is 18% above that on Hartree–Fock's levels, and its rate at kT = 3 eV is 54% above theirs."}, "in_ωB97M-V": {"dipole_moment_D": 2.51, "mean_polarisability_Å³": 19.7}, "atoms_in_ωB97X-D3(BJ)_Å": "Ta 0.000 0.000 0.000; Cl 0.419 -2.282 0.097; Cl -1.453 -0.460 -1.732; Cl 2.205 0.443 -0.324; Cl -0.720 0.051 2.155; F 0.995 4.046 -1.090; C 0.032 3.516 -1.861; F -0.527 4.510 -2.574; F 0.617 2.663 -2.720; C -1.039 2.817 -1.029; O -0.471 1.785 -0.293; H -1.800 2.414 -1.719; H -1.498 3.559 -0.357", "run_times": ["ωB97X-D3(BJ) relaxations of a neutral species, with its vibrations, and its single points in four functionals and with spin–orbit coupling, and its ions at that structure, its Hartree–Fock orbitals and its dipole in small fields, in PySCF (13 atoms): 1,611 s on 16 vCPUs (AMD EPYC).", "ωB97X-D3(BJ) single points of a neutral and its cation, with the neutral's Hartree–Fock orbitals and G0W0 levels, in PySCF (13 atoms): 388 s on 16 vCPUs (AMD EPYC)."]}